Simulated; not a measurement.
{"formula": "ZnGa2", "space_group": "I4/mmm", "property": "plasma frequency and Fermi velocity", "method": {"name": "r²SCAN", "program": "The DFT code and BoltzTraP2 26.3.1", "known_error": "In our tests on 28 metals, its plasma frequencies missed the measured ones by 13% in the median and were mostly too high, most of all in the magnets Fe and FeSn, at 1.7 and 2.6 times the measured."}, "notes": ["BoltzTraP2 interpolated the bands from 918 irreducible k-points. The sums over the Fermi surface are at 300 K, without spin–orbit coupling. The plasma frequency is Drude's, unscreened. All electrons are taken to have one mean free path λ, which isn't calculated. Correlations that make electrons heavier are left out."], "values": {"plasma_frequency_eV": 11.89, "rms_fermi_velocity_1e5_m_per_s": 16.1, "resistivity_times_mean_free_path_1e-16_ohm_m2": 5.82, "lowest_plasma_frequency_eV": 11.61, "highest_plasma_frequency_eV": 12.03, "resistivity_times_mean_free_path_along_best_axis_1e-16_ohm_m2": 5.81, "resistivity_times_mean_free_path_along_worst_axis_1e-16_ohm_m2": 5.84}, "structure": {"cell": {"a": 2.859, "c": 12.147}, "sites": [["Zn", "2a", 0, 0, 0], ["Ga", "4e", 0, 0, 0.3391]], "relaxed_in": "r²SCAN", "starting_structure": "a calculated one from the Alexandria database"}, "ground_state": {"method": "r²SCAN", "program": "dft", "energy_above_hull_meV_per_atom": 120, "magnetic_order": "none"}, "notes_on_the_results": {"notes": ["The plasma frequency is 12.03 eV in the ab plane and 11.61 along c, with a root mean square of 11.89. On their own k-mesh, these sums have 0.35 states per eV and atom at the Fermi level.", "The resistivity times λ is 5.81 × 10⁻¹⁶ Ω m² in the ab plane and 5.84 along c, with a harmonic mean of 5.82.", "The remaining notes are on the crystal's structure and ground state.", "Another structure of this formula, one built by analogy in space group Fddd, lies 28 meV per atom below the crystal."]}, "run_times": {"this_property": ["r²SCAN single point with band energies, 5 runs (3 atoms, 1,125 k-points): from 7 s (bands at 157 k-points) to 11 s (bands at 918 k-points) on 4 vCPUs, summing to 44 s.", "BoltzTraP2, band interpolation and Boltzmann transport, 3 runs (3 atoms, 4 bands): from 7 s (157 irreducible k-points) to 15 s (918 irreducible k-points) on 4 vCPUs (AMD EPYC), summing to 30 s.", "Together these used 4.9 vCPU-minutes."]}}